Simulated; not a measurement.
{"formula": "SrLaMgTaO6", "space_group": "Pc", "property": "point defect", "of": {"defect": "Li on Sr's site"}, "method": {"name": "HSE06 supercell at one k-point, with the atoms held where r²SCAN left them after a search in PBEsol, and corrected for its size", "program": "VASP 6.6.1, with our DFT code for the band gap and the permittivities, and pydefect 0.10.1 for the correction", "known_error": "Only two deep acceptors' levels were checked, which were 0.06 and 0.13 eV deeper than measured; it binds localised holes less deeply than our study in r²SCAN, by up to 2 eV in the widest gaps."}, "notes": ["Charges from +3 to −1 were calculated, in a supercell of 80 atoms whose images lie 11.3 Å apart. There, at one mean-value k-point, away from Γ, VASP relaxed 16 defect structures with PBEsol, and then, with r²SCAN, the best at each charge that the defect held. A relaxation stops, often at its first step in the second functional, once it is predicted to gain under 4 meV more in the first or 8 meV in the second, and that gain is counted. One that runs out of steps may have up to 50 meV left. The size correction (after Kumagai and Oba) uses a static permittivity of 23 to 25 by axis.", "This Li has no valence electron left to give once the defect's charge is −1, so at +1 the further holes are on the host's atoms. Only the nearest neighbours are listed, so longer bonds may be left out.", "In such a compound of Ta, HSE06's gap may be too wide as well as too narrow, and the levels' depths err with it.", "The remaining notes are on the crystal's structure and ground state.", "In a wide-gap oxide of Ti, V, Nb, Ta, Mo or W, the gap in r²SCAN is typically 0 to 15% below the measured edge of absorption, by our tests."], "caution": "Some of these results are doubtful; see the notes after them.", "values": {"host_band_gap_eV": 5.8, "stable_charges": null, "transition_levels": [{"charges": "+2/+1", "above_valence_band_eV": null, "below_conduction_band_eV": null}, {"charges": "+1/0", "above_valence_band_eV": null, "below_conduction_band_eV": null}, {"charges": "0/-1", "above_valence_band_eV": 0.81, "below_conduction_band_eV": 4.99}]}, "structure": {"cell": {"a": 5.629, "b": 5.666, "c": 9.751, "beta": 125.24}, "sites": [["Sr", "2a", 0, 0.2248, 0], ["La", "2a", 0.4856, 0.2854, 0.4982], ["Mg", "2a", 0.2448, 0.248, 0.7501], ["Ta", "2a", 0.7448, 0.247, 0.2497], ["O", "2a", 0.0004, 0.4804, 0.7882], ["O", "2a", 0.068, 0.0427, 0.2914], ["O", "2a", 0.4407, 0.4652, 0.2169], ["O", "2a", 0.5013, 0.0345, 0.7092], ["O", "2a", 0.5651, 0.2691, 0.0067], ["O", "2a", 0.9074, 0.2355, 0.4943]], "relaxed_in": "r²SCAN", "starting_structure": "a calculated one from the Materials Project"}, "ground_state": {"method": "r²SCAN", "program": "our DFT code", "energy_above_hull_meV_per_atom": 0, "magnetic_order": "none"}, "notes_on_the_results": {"notes": ["VASP then ran HSE06 on four of the defect's structures and on the perfect cell, with the atoms held. Those are the states that were stable in r²SCAN or might become so, and the hybrid hasn't tested any other charge. The valence-band top is the perfect cell's highest level, moved by r²SCAN's step from its k-point to the true top, and the gap of 5.8 eV is HSE06's by our DFT code. These values leave out spin–orbit coupling, which narrows the ground state's gap by 0.04 eV.", "The study in r²SCAN has these doubts. The closed shell at a charge of +1 came out unstable beside a stable open one, from whose structure it wasn't started. So a lower form or spin of it may have been missed, and its energy and levels aren't settled. By this method a hole also traps itself in the perfect crystal, by 0.72 eV, so no more than the rest of its depth binds it to the defect. The hybrid ran only on its structures, so a level beside a charge of +1 isn't settled here either.", "As the Fermi level rises through the gap, the defect's charge seems to go from +2 to +1, then 0, then −1. (+2/+1) isn't settled, and came out 0.74 eV above the valence-band top and 5.06 eV below the conduction-band bottom. (+1/0) isn't settled, and came out 0.79 eV above the valence-band top and 5.01 eV below the conduction-band bottom. (0/−1) lies 0.81 eV above the valence-band top and 4.99 eV below the conduction-band bottom.", "Counting from the valence-band top, the study from r²SCAN's energies, in the same gap, has (+2/0) unsettled at 0.62 eV; (0/−1) at 1.10 eV. That study's energy at a charge of 0 isn't plain r²SCAN's, whose self-interaction tends to spread a carrier. The trapped hole's energy is taken from its orbital, as calculated in the same structure without that carrier. Not all of that study's levels are settled.", "At a charge of −1, it has 4 O at 2.14 to 2.26 Å, where Sr had 8 O at 2.50 to 2.83 Å (of which 5 O are now 3.28 to 3.58 Å away), and lies 0.9 Å off the site. At a charge of 0, with one unpaired electron and 72% of the atoms' spin on one O, it has 4 O at 2.04 to 2.24 Å, where Sr had 8 O at 2.50 to 2.83 Å (of which 5 O are now 3.08 to 3.89 Å away), and lies 1.0 Å off the site. At a charge of +1, it has 5 O at 2.02 to 2.81 Å, where Sr had 8 O at 2.50 to 2.83 Å (of which 3 O are now 3.11 to 3.37 Å away), and lies 0.5 Å off the site, and one O atom has moved 1.3 Å off its site, and two O have formed a bond of 1.51 Å. At a charge of +2, with one unpaired electron and 56% of the atoms' spin on one O, it has 4 O at 1.99 to 2.84 Å, where Sr had 8 O at 2.50 to 2.83 Å (of which 4 O are now 3.01 to 3.42 Å away), and lies 0.6 Å off the site, and one O atom has moved 1.6 Å off its site, and two O have formed a bond of 1.42 Å.", "At a charge of +2, HSE06 leaves a force of 1.7 eV/Å, net of any in the perfect cell, on an atom, so that state might gain up to some tenths of an eV by relaxing. With self-interaction taken out, the study in r²SCAN traps a hole 1.10 eV from the valence-band top, at a charge of 0. Methods can differ by half an eV or more on such a carrier, even on one structure.", "Much of the conduction-band bottom lies on La, whose 4f levels r²SCAN misplaces, so the defect's levels are less sure than usual."]}, "run_times": {"this_property": ["Our DFT code, r²SCAN single point (20 atoms, 36 k-points): 13 s on 4 vCPUs (Intel Xeon).", "Our DFT code, HSE06 single point with band energies (20 atoms, 24 k-points, bands at 2 k-points): 91 s on 16 vCPUs (AMD EPYC).", "Our DFT code, r²SCAN single point with band energies (20 atoms, 80 k-points, bands at 4 k-points): 25 s on 4 vCPUs (Intel Xeon).", "Our DFT code, r²SCAN DFPT Γ-point phonons, permittivity and Born charges with their ground state (20 atoms, 36 k-points, further k-points of its own for the field's response): 65 s on 16 vCPUs (AMD EPYC).", "pydefect, finite-size charge corrections, 29 runs: 2 to 3 s each on 4 vCPUs, summing to 65 s.", "Its runs, timed or not, include those on the perfect crystal, and the semilocal search for the defect's structures."]}}